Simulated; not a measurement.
{"formula": "Hg2CdTe2Se", "space_group": "Cmc2_1", "property": "relaxed structure and formation energy", "method": {"name": "r²SCAN+rVV10", "program": "dft", "known_error": "On compounds with a large volume per atom in our tests, it missed measured formation enthalpies by 0.06 eV per atom and volumes by 1.7% on average. Its competing phases and elements may have used any of our builds. Put on one zero, their energies agreed within 0.13 meV per atom in nine of ten, but about one magnetic run in fifty ended in another state."}, "notes": ["A learned potential took the relaxation's first steps, and DFT finished it. No distortion of lower symmetry was looked for, except any that an order of spins or orbitals brings, so the crystal may be unstable against one.", "The values with spin–orbit coupling rest on a further run, with no atom moved. All the others leave it out.", "The hull is built from a list of measured and predicted phases of these elements, in the same method. Most of those were relaxed by a learned potential and then loosely by DFT, which in a few left the potential's cell as it was.", "Our list of phases has no other structure of this formula, so none was compared."], "caution": "Some of these results are doubtful; see the notes after them.", "values": {"formation_energy_eV_per_atom": -0.313, "energy_above_hull_meV_per_atom": 36, "cohesive_energy_eV_per_atom": 2.07, "band_gap_eV": 0.0, "states_at_fermi_level_per_eV_per_atom": 0.001, "unenhanced_sommerfeld_coefficient_mJ_per_K2_per_mol_of_atoms": 0.003, "density_g_per_cm3": 7.2, "volume_Å3_per_atom": 32.6, "magnetic_order": "none", "formation_energy_with_spin_orbit_eV_per_atom": -0.322, "band_gap_with_spin_orbit_eV": 0.0, "states_at_fermi_level_with_spin_orbit_per_eV_per_atom": 0.001, "dimensions_of_bonding": 3, "is_polar": true, "nearest_neighbours_Å": {"Cd–Se": 2.64, "Hg–Se": 2.68, "Hg–Te": 2.81}, "neighbours": {"Hg": "1 Se at 2.68 Å and 3 Te (1 at 2.81, 1 at 2.82 and 1 at 2.83 Å) [HgSeTe₃ tetrahedron]", "Cd": "2 Se at 2.64 and 2.65 Å and 2 Te at 2.83 Å [CdSe₂Te₂ tetrahedron, angles 102 to 116°]", "Te": "3 Hg (1 at 2.81, 1 at 2.82 and 1 at 2.83 Å) and 1 Cd at 2.83 Å", "Se": "2 Cd at 2.64 and 2.65 Å and 2 Hg at 2.68 Å"}, "lowest_mixture_of_other_formulas": [{"formula": "HgTe", "space_group": "F-43m", "share_of_atoms": 0.667, "formation_energy_eV_per_atom": -0.161, "structure_is_from": "the Materials Project"}, {"formula": "CdSe", "space_group": "P6_3mc", "share_of_atoms": 0.333, "formation_energy_eV_per_atom": -0.726, "structure_is_from": "the Materials Project"}], "energy_above_that_mixture_meV_per_atom": 36}, "structure": {"cell": {"a": 13.534, "b": 7.8, "c": 7.412}, "sites": [["Hg", "8b", 0.162, 0.1741, 0], ["Cd", "4a", 0, 0.3512, 0.4734], ["Te", "8b", 0.1625, 0.1696, 0.6183], ["Se", "4a", 0, 0.3384, 0.1166]], "relaxed_in": "r²SCAN+rVV10", "before_relaxation": {"source": "a calculated one from the Alexandria database", "space_group": "Cmc2_1", "cell": {"a": 13.776, "b": 7.942, "c": 7.534}, "sites": [["Hg", "8b", 0.1617, 0.173, 0], ["Cd", "4a", 0, 0.3502, 0.4755], ["Te", "8b", 0.1629, 0.1701, 0.6182], ["Se", "4a", 0, 0.3388, 0.1176]]}}, "notes_on_the_results": {"notes": ["The states at the Fermi level are averaged over about 0.1 eV. The mesh of k-points doesn't resolve so few, so they and the Sommerfeld coefficient are only rough.", "Through its 3 Te and 1 Se, Hg shares corners with 7 Hg (Hg–Se/Te–Hg 108 to 110°) and 5 Cd. Through its 2 Te and 2 Se, Cd shares corners with 10 Hg and 2 Cd (Cd–Se–Cd 112°).", "The formation energy is relative to solid Hg, hcp Cd, trigonal Te and trigonal Se.", "No lower state came from starting with parallel spins.", "Any gap is under 0.05 eV, as the valence and conduction bands touch or nearly do.", "With spin–orbit coupling it has no gap, as the valence and conduction bands touch.", "Its bands, in r²SCAN+rVV10, touch or overlap only slightly, and that functional can close a real gap."]}, "run_times": {"relaxation_and_ground_state": ["The learned potential PET-MAD, first guess at the structure, which DFT may not use (12 atoms): 12 s on 4 vCPUs (AMD EPYC).", "r²SCAN+rVV10 single point, 2 runs (12 atoms): 24 s (96 k-points, light settings) and 37 s (3×3×3 k-mesh, spin-polarised) on 4 vCPUs (AMD EPYC).", "r²SCAN+rVV10 single point, 3 runs (12 atoms): from 15 s (96 k-points, spin-polarised, light settings) to 22 s (240 k-points) on 16 vCPUs (AMD EPYC), summing to 54 s.", "r²SCAN+rVV10 relaxation (12 atoms, 96 k-points, 6 steps): 29 s on 16 vCPUs (Intel Xeon).", "r²SCAN+rVV10 single point with band energies, 3 runs (12 atoms, 120 k-points): from 15 s (bands at 4 k-points) to 55 s (bands at 335 k-points) on 16 vCPUs (AMD EPYC), summing to 1.9 min.", "r²SCAN+rVV10 single point with density of states (12 atoms, 60 k-points, 480-point k-mesh for the density of states): 35 s on 16 vCPUs (AMD EPYC).", "r²SCAN+rVV10+SOC single point with density of states (12 atoms, 60 k-points, 480-point k-mesh for the density of states): 5.0 min on 16 vCPUs (AMD EPYC).", "r²SCAN+rVV10+SOC single point with band energies, 2 runs (12 atoms, 60 k-points): 42 s (bands at 9 k-points) and 2.0 min (with a search for the band edges over many further k-points) on 16 vCPUs (AMD EPYC).", "Together these used 3.2 vCPU-hours."]}}